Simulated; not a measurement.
{"formula": "Cs2KAu3Bi2", "space_group": "R-3m", "property": "effective masses", "method": {"name": "r²SCAN+rVV10 without spin–orbit coupling or phonons, as the bare bands' conductivity masses, averaged over each edge's carriers at 300 K", "program": "The DFT code and BoltzTraP2 26.3.1", "known_error": "Without spin–orbit coupling, masses in compounds of Tl, Pb, Bi, Po or At can be far off, and in our tests on two lead chalcogenides were about four times the measured ones or more."}, "notes": ["A carrier's mass is the harmonic mean over directions.", "The distance to the next band is the least at one k-point, among the states within 0.1 eV of the edge.", "Spin–orbit coupling on its heavy atoms can change the masses markedly.", "Coordinates of k are in the reciprocal axes of the conventional cell.", "The remaining notes are on the crystal's structure and ground state.", "Without spin–orbit coupling, the gap in r²SCAN+rVV10 of a compound of Pb, Bi or Po can be far wider than the real one, as it is in PbTe and Bi₂Te₃.", "With spin–orbit coupling a gap in r²SCAN+rVV10 is usually too narrow, so it needn't be nearer the real one than the gap without."], "structure": {"cell": {"a": 6.628, "c": 22.49}, "sites": [["Cs", "6c", 0, 0, 0.4196], ["K", "3a", 0, 0, 0], ["Au", "9d", 0.5, 0, 0.5], ["Bi", "6c", 0, 0, 0.2545]], "relaxed_in": "r²SCAN+rVV10", "starting_structure": "a calculated one from the Open Quantum Materials Database"}, "values": {"electron_mass_mₑ": 0.45, "electron_masses_by_direction_mₑ": {"in the ab plane": 0.33, "along c": 1.9}, "electron_density_of_states_mass_mₑ": 0.6, "effective_density_of_conduction_states_at_300_K_per_cm3": 1.2e+19, "conduction_bottom_at": "zone-boundary point k = (0, 0, 1.5)", "distance_to_the_next_conduction_band_eV": 0.48, "hole_mass_mₑ": 0.63, "hole_masses_by_direction_mₑ": {"in the ab plane": 0.71, "along c": 0.52}, "hole_density_of_states_mass_mₑ": 2.6, "effective_density_of_valence_states_at_300_K_per_cm3": 1.1e+20, "valence_top_at": "near k = (0.22, 0.39, 1)", "distance_to_the_next_valence_band_eV": 0.13}, "ground_state": {"method": "r²SCAN+rVV10", "program": "dft", "energy_above_hull_meV_per_atom": 58, "magnetic_order": "none"}, "run_times": {"this_property": ["r²SCAN+rVV10 single point with band energies (8 atoms, 36 k-points, bands at 28 k-points): 17 s on 4 vCPUs (Intel Xeon).", "r²SCAN+rVV10 single point with band energies, 5 runs (8 atoms, 36 k-points): from 10 s (bands at 249 k-points) to 35 s (bands at 166 k-points) on 16 vCPUs (Intel Xeon), summing to 93 s.", "BoltzTraP2, band interpolation and Boltzmann transport (8 atoms, 5 bands, 666 irreducible k-points): 16 s on 4 vCPUs (AMD EPYC).", "Together these used 27 vCPU-minutes."]}}